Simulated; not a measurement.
{"material": "amorphous Si₅₁Al₃₄La₁₅ oxynitride with 39% N", "nominal_atomic_percent": {"Al": 13.77, "La": 6.08, "N": 23.2, "O": 36.29, "Si": 20.66}, "how_its_cells_were_made": "The learned potential PET-MAD-S 1.6 cooled 6 melts of about 98 atoms (starting temperature 3700 to 4200 K) at 82 to 92 K/ps, with its pressure corrected to DFT's, to 45% of their starting temperature, and then to 300 K in a few ps. VASP, in r²SCAN+rVV10 without spin, then relaxed each glass's atoms and volume at 0 K. Springs kept the hot anions from pairing. So fast a quench leaves more disorder than a real glass has, and the composition may really crystallise or unmix.", "cell": "Number 3 of 6. One cell's values scatter about the glass's.", "atoms_in_the_cell": {"Al": 14, "La": 6, "N": 24, "O": 36, "Si": 21}, "structure": {"method": "A learned potential's quench, last relaxed in r²SCAN+rVV10 by our DFT code.", "cubic_cell_side_angstrom": 10.89, "positions_angstrom": {"Al": [[3.04, 3.27, 7.55], [5.18, 9.86, 6.49], [6.18, 4.93, 10.11], [1.13, 7.27, 8.21], [7.35, 9.0, 0.52], [0.38, 2.96, 1.3], [5.89, 2.64, 0.41], [4.99, 4.39, 5.26], [8.63, 7.82, 3.46], [8.74, 2.23, 10.17], [8.45, 3.98, 1.25], [6.62, 7.41, 5.28], [3.19, 4.34, 10.73], [1.46, 9.77, 1.42]], "La": [[5.45, 5.94, 2.21], [10.44, 10.21, 9.42], [0.84, 9.69, 5.65], [10.13, 2.92, 6.83], [3.43, 1.3, 3.09], [4.47, 7.98, 9.67]], "N": [[10.27, 0.55, 5.85], [4.91, 4.18, 0.53], [3.88, 1.68, 7.69], [5.84, 10.65, 8.05], [9.43, 5.49, 0.75], [2.04, 8.07, 1.6], [6.54, 3.08, 5.04], [0.03, 6.57, 6.68], [7.92, 10.49, 1.58], [6.09, 1.88, 2.16], [5.27, 0.6, 5.44], [1.55, 3.32, 10.83], [5.36, 5.98, 8.82], [6.75, 8.11, 3.6], [3.83, 4.59, 6.56], [7.41, 3.47, 10.61], [7.77, 0.8, 4.19], [1.74, 7.39, 4.53], [8.98, 8.12, 10.16], [8.75, 4.85, 5.93], [10.2, 2.19, 9.15], [0.95, 4.51, 4.96], [6.2, 5.69, 4.87], [7.48, 4.27, 2.91]], "O": [[9.92, 6.56, 3.3], [8.49, 7.47, 5.34], [5.65, 8.54, 1.16], [10.47, 4.14, 2.54], [3.22, 6.14, 0.22], [9.66, 9.24, 3.45], [2.54, 0.38, 1.04], [6.67, 8.65, 9.65], [10.63, 10.06, 1.06], [8.34, 6.94, 7.81], [4.67, 3.78, 3.51], [3.39, 10.16, 6.46], [3.84, 10.51, 9.59], [4.12, 8.12, 3.29], [1.66, 9.55, 10.43], [2.05, 9.87, 3.31], [1.3, 2.54, 2.84], [1.35, 3.11, 7.92], [8.29, 7.79, 1.61], [5.24, 1.6, 10.11], [3.31, 4.34, 8.98], [2.9, 6.84, 8.0], [7.66, 1.29, 6.89], [8.04, 0.7, 9.51], [6.98, 6.22, 0.16], [2.67, 1.56, 5.22], [10.11, 0.73, 2.94], [1.6, 1.01, 9.43], [5.76, 8.28, 6.46], [8.36, 9.63, 7.91], [0.71, 8.96, 7.89], [9.56, 2.54, 0.89], [1.01, 6.96, 9.97], [5.47, 10.47, 2.89], [1.08, 5.76, 1.55], [9.91, 2.67, 4.42]], "Si": [[8.01, 8.22, 8.76], [9.52, 10.29, 2.22], [6.92, 0.44, 2.68], [0.92, 2.55, 9.43], [8.55, 6.81, 0.31], [3.98, 5.54, 7.97], [2.49, 0.02, 10.33], [3.73, 0.88, 6.21], [1.76, 6.82, 0.51], [4.77, 0.79, 8.83], [5.52, 8.85, 2.79], [10.44, 5.72, 2.06], [6.23, 3.14, 3.27], [2.45, 8.21, 3.24], [9.18, 6.42, 6.45], [7.55, 4.62, 4.78], [0.36, 3.47, 3.86], [7.46, 0.14, 8.11], [9.53, 1.02, 4.44], [6.77, 1.4, 5.48], [0.93, 6.13, 5.25]]}}, "density": {"method": "The volume that VASP's r²SCAN+rVV10 gave after the learned potential's quench.", "known_error": "It was 4% from the measured density (root mean square) in 45 oxide glasses and dense films.", "g_per_cm3": 3.49}, "thermal_conductivity": {"method": "Calculated by the harmonic theory of Allen and Feldman, in r²SCAN+rVV10 without spin, by our plane-wave PAW DFT code. That relaxed the cell's atoms again at its volume, to 0.003 eV/Å, and found its force constants by perturbation theory, at 500 eV and Γ. They were interpolated to 4×4×4 wavevectors, with the long-ranged forces of the Born charges. A mode's diffusivity sums its couplings to the others by the heat flux, and we gave that sum's delta function a Gaussian's standard deviation of 1.5 meV, which is four spacings of the lower half of the modes. The modes have Bose–Einstein statistics, and the structure is frozen at every temperature. Anharmonicity, the long free paths of sound waves, any electrons' heat and a film's interfaces are left out.", "known_error": "It usually reads low, and it failed its check on films. For about 55 bulk oxide glasses at room temperature, it gave a median 0.8 of the measured value, and 0.65 to 1.1 for eight in ten. About a quarter of those were measured as diffusivities, which we multiplied by our own heat capacities. For 19 oxide and nitride films the median was 0.8 too, but that range was 0.5 to 1.6, and it predicted the changes between one laboratory's films no better than assuming none. In–Zn and In–Ga–Zn oxides read 0.45 to 0.75, and no oxide of Hf or Zr could be checked. Other temperatures are nearly unchecked, and the cold values can be much lower still, as Si₃N₄'s was at 100 K.", "at_300_k_w_per_m_k": 0.911, "along_x_y_and_z_at_300_k_w_per_m_k": [0.875, 0.91, 0.948], "by_temperature_w_per_m_k": {"100 K": 0.389, "150 K": 0.583, "200 K": 0.728, "250 K": 0.833, "300 K": 0.911, "400 K": 1.01, "500 K": 1.07, "600 K": 1.11}}, "dielectric_response": {"method": "Perturbation theory in r²SCAN+rVV10 by our DFT code, on a shifted 2×2×2 mesh, with the ions' part from the harmonic modes at Γ. One soft mode can dominate that part in a cell.", "known_error": "These weren't themselves checked against measurements. In 356 oxide cells both constants were a median 2% above those of a method in VASP, whose static constant erred by about 25% against measured oxides. That one was 1.6 to 1.8 times too high for five of nine films with much La or Zr, and only 0.4 to 0.6 of the four highest measured constants, those of Nb₂O₅, SrTa₂O₆, LaLuO₃ and a bismuth borate.", "electronic_dielectric_constant": 3.41, "static_dielectric_constant": 10.1, "mean_born_charges_e": {"Al": 2.67, "La": 3.96, "N": -2.28, "O": -1.98, "Si": 3.09}}, "run_times": ["r²SCAN+rVV10 relaxation, perturbation theory with a field and Allen–Feldman sums in our DFT code (101 atoms): 421 s on 16 vCPUs (AMD EPYC)."]}